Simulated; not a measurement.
{"pair": "Ni–Pb", "atomic_numbers": [28, 82], "series": ["Short-range repulsion between Ni and another atom", "Short-range repulsion between Pb and another atom"], "about": "The energy of two neutral atoms as they're pushed together, over that of the separate atoms in the same method. It sets how an ion scatters and slows in plasma etching, sputtering and implantation. Each value is that of the lowest electronic state found with the nuclei at rest. A real collision can be too fast to stay in that state, and can eject electrons, and in a solid the neighbours change the last few eV.", "method": "All-electron calculations in PySCF, spin-unrestricted, with scalar relativity (spin-free X2C), Gaussian nuclei, density fitting and no spin–orbit coupling. The basis is Dyall's uncontracted all-electron triple-zeta one, to which we added even-tempered diffuse functions, and d and f functions in its gaps. It has no counterpoise correction. Of the functionals, r²SCAN is the main one, and only ωB97M-V has a term for dispersion.", "search": "At each distance r²SCAN searched the spins and the numbers of filled σ, π, δ and φ orbitals, in the like double-zeta basis, with real orbitals and the symmetry C2v. It moved one electron at a time, tried the neighbouring distances' configurations and orbitals, and tried opposite spins on the two atoms. The other methods ranked up to twelve of its configurations within 2 eV of its lowest, in that basis. Its own lowest few and each of theirs were then run in the triple-zeta basis, where each method gives its lowest. They all start from r²SCAN's orbitals, so they can miss a state that it puts higher or lacks, as where Hartree–Fock would part the two spins further, or slide into another of the same symmetry. No solution's stability was tested, so one may be a saddle point, and too high. For each free atom, up to eight within 2 eV were run in every method. A d-block atom was also run from every high-spin filling of its s and d orbitals, and of their hybrids. Under about 100 eV, Hartree–Fock then made a like search of its own for the pair, and gives the lower of its two results. MP2 and CCSD(T) weren't run on that search's states.", "correlated_methods": "CCSD(T) is unrestricted MP2 in the triple-zeta basis, plus the difference between CCSD(T) and MP2 in the double-zeta one, without its highest empty orbitals. For the pair it's the lowest over the configurations that are lowest in r²SCAN, ωB97M-V or MP2. A run with an amplitude over 0.6 has broken down, and isn't counted, for the pair or for an atom. CCSD(T) also needs the same Hartree–Fock determinant in both bases. So under 100 eV it isn't given where a jump in the difference between their MP2 correlation energies suggests otherwise, as at about 0.2% of points. MP2 and CCSD(T) correlate the outer 24 of the 110 electrons, and are given only at distances where a gap still lies between those and the rest. In MP2 tests of four heavy pairs that freeze shallow shells, that raised the repulsion by up to 4% at 20 to 110 eV, and by up to 16% at a few eV.", "formulas": "ZBL, Kr–C and Molière aren't calculations of this pair. They're the general screened Coulomb formulas that simulators of sputtering and implantation use, with the last two on Firsov's screening length, as in SDTrimSP's manual (Mutzke et al., report IPP 2019-02).", "numerical_checks": "A sample of 89 pairs was searched again, about twice as widely. Atoms with open d shells are the hardest to search, and there is one such atom in 39 of those pairs, and two in 14. Of the sample's 1845 distances, the second search was over 0.05 eV lower at 5 (at worst by 0.08 eV, for Mg–La at 2.2 Å, or 4% of its energy of 2.11 eV), and the first at 4 (at worst by 0.12 eV, for Br–Zr at 2 Å, or 7.1% of its energy of -1.67 eV). At 24 test geometries of 12 pairs, a much finer grid, exact integrals on the same density, and dropping fewer nearly dependent functions each moved r²SCAN's repulsion by at most 0.004 eV, and at most 0.7%.", "lab_check": "This sort of pair hasn't been checked against measurements, which we have only for pairs of noble gases. Pairs of noble gases missed our check against 26 curves of 14 pairs, which were fitted to the scattering of fast beams between 1954 and 1974, and mostly come from one review (Leonas, Sov. Phys. Usp. 15, 266 (1973)). At the middles of those curves, from 0.4 to 78 eV, r²SCAN's closest approach is off by a mean 5.4% (the mark was 5%, the signed mean is +3.7% and the worst 13%), CCSD(T)'s by 5.4% and the ZBL formula's by 9.7%. In its changes between pairs, of a mean 0.61 Å, r²SCAN is off by 21% (the mark was a third), with the right sign in 219 of the 222 over 0.1 Å.", "doubts": ["All the methods lack spin–orbit coupling, which is strong in Pb. In rough tests of six pairs with W, Pt, Pb or Bi (smeared r²SCAN without spin, in the double-zeta basis), it raised the repulsion by 8 to 48% at 2 to 5 eV, and moved it by up to 5% near 35 eV, and by at most 0.6% over 200 eV. So the last few eV are probably too low, and the free atom's spin needn't be the real one's.", "Some of these results are doubtful; see the notes after them."], "free_atoms_in_r²SCAN": {"Ni": {"spin": 2, "highest_filled_level_eV": -5.01}, "Pb": {"spin": 2, "highest_filled_level_eV": -4.2}}, "energies_eV": [{"distance_Å": 0.35, "r²SCAN": 8089.5, "LDA": 8070.8, "PBE0": 8084.1, "ωB97M-V": 8088.9, "Hartree–Fock": 8093.8, "ZBL": 8836.1, "Kr–C": 7996.5, "Molière": 9064.2}, {"distance_Å": 0.4, "r²SCAN": 5538.1, "LDA": 5522.5, "PBE0": 5533.7, "ωB97M-V": 5537.5, "Hartree–Fock": 5541.4, "ZBL": 6095.4, "Kr–C": 5468.6, "Molière": 6483.2}, {"distance_Å": 0.45, "r²SCAN": 3918.7, "LDA": 3905.6, "PBE0": 3915.4, "ωB97M-V": 3918.8, "Hartree–Fock": 3922.9, "ZBL": 4323.4, "Kr–C": 3840.5, "Molière": 4736.1}, {"distance_Å": 0.5, "r²SCAN": 2824.2, "LDA": 2812.9, "PBE0": 2821.7, "ωB97M-V": 2824.7, "Hartree–Fock": 2829.5, "ZBL": 3136.5, "Kr–C": 2757.1, "Molière": 3513.8}, {"distance_Å": 0.6, "r²SCAN": 1494.8, "LDA": 1487.0, "PBE0": 1493.3, "ωB97M-V": 1495.7, "Hartree–Fock": 1498.8, "ZBL": 1739.8, "Kr–C": 1497.5, "Molière": 1999.0}, {"distance_Å": 0.7, "r²SCAN": 832.1, "LDA": 826.3, "PBE0": 831.2, "ωB97M-V": 833.0, "Hartree–Fock": 836.0, "ZBL": 1017.3, "Kr–C": 857.7, "Molière": 1172.6}, {"distance_Å": 0.8, "r²SCAN": 491.8, "LDA": 487.1, "PBE0": 491.4, "ωB97M-V": 492.7, "Hartree–Fock": 496.6, "MP2": 492.0, "CCSD(T)": 492.7, "ZBL": 618.6, "Kr–C": 510.5, "Molière": 702.8}, {"distance_Å": 0.9, "r²SCAN": 303.6, "LDA": 299.7, "PBE0": 303.5, "ωB97M-V": 304.6, "Hartree–Fock": 309.0, "MP2": 304.0, "CCSD(T)": 304.9, "ZBL": 388.0, "Kr–C": 312.4, "Molière": 428.0}, {"distance_Å": 1.0, "r²SCAN": 191.6, "LDA": 188.1, "PBE0": 192.0, "ωB97M-V": 192.8, "Hartree–Fock": 197.8, "MP2": 192.1, "CCSD(T)": 193.1, "ZBL": 249.7, "Kr–C": 195.1, "Molière": 263.9}, {"distance_Å": 1.1, "r²SCAN": 121.1, "LDA": 118.0, "PBE0": 121.6, "ωB97M-V": 122.4, "Hartree–Fock": 128.3, "MP2": 120.9, "CCSD(T)": 122.4, "ZBL": 164.4, "Kr–C": 123.8, "Molière": 164.4}, {"distance_Å": 1.2, "r²SCAN": 76.28, "LDA": 73.58, "PBE0": 76.81, "ωB97M-V": 77.45, "Hartree–Fock": 82.52, "MP2": 76.31, "CCSD(T)": 77.27, "ZBL": 110.4, "Kr–C": 79.43, "Molière": 103.2}, {"distance_Å": 1.3, "r²SCAN": 48.05, "LDA": 45.67, "PBE0": 48.6, "ωB97M-V": 49.1, "Hartree–Fock": 53.79, "MP2": 48.52, "CCSD(T)": 48.92, "ZBL": 75.57, "Kr–C": 51.45, "Molière": 65.3}, {"distance_Å": 1.4, "r²SCAN": 30.27, "LDA": 27.91, "PBE0": 30.89, "ωB97M-V": 31.26, "Hartree–Fock": 35.6, "MP2": 28.95, "CCSD(T)": 31.19, "ZBL": 52.58, "Kr–C": 33.57, "Molière": 41.54}, {"distance_Å": 1.5, "r²SCAN": 18.56, "LDA": 16.25, "PBE0": 19.21, "ωB97M-V": 19.66, "Hartree–Fock": 23.76, "MP2": 16.39, "CCSD(T)": 19.03, "ZBL": 37.14, "Kr–C": 22.04, "Molière": 26.57}, {"distance_Å": 1.6, "r²SCAN": 10.8, "LDA": 8.451, "PBE0": 11.52, "ωB97M-V": 11.91, "Hartree–Fock": 15.76, "MP2": 8.253, "CCSD(T)": 11.04, "ZBL": 26.6, "Kr–C": 14.54, "Molière": 17.07}, {"distance_Å": 1.8, "r²SCAN": 2.4, "LDA": 0.281, "PBE0": 3.158, "ωB97M-V": 3.473, "Hartree–Fock": 7.173, "MP2": -0.402, "CCSD(T)": 2.579, "ZBL": 14.14, "Kr–C": 6.406, "Molière": 7.122}, {"distance_Å": 2.0, "r²SCAN": -0.898, "LDA": -2.859, "PBE0": -0.192, "ωB97M-V": 0.142, "Hartree–Fock": 3.227, "MP2": -3.814, "CCSD(T)": -0.78, "ZBL": 7.819, "Kr–C": 2.86, "Molière": 3.009}, {"distance_Å": 2.2, "r²SCAN": -2.047, "LDA": -3.817, "PBE0": -1.441, "ωB97M-V": -1.256, "Hartree–Fock": 1.161, "MP2": -1.598, "CCSD(T)": -1.686, "ZBL": 4.454, "Kr–C": 1.29, "Molière": 1.284}], "closest_approach": {"about": "The turning point of a head-on collision with that energy in the centre-of-mass frame, by interpolating each method's energies.", "values": [{"energy_eV": 1, "distance_Å": {"r²SCAN": 1.863, "LDA": 1.772, "PBE0": 1.905, "ωB97M-V": 1.929, "MP2": 1.752, "CCSD(T)": 1.868, "ZBL": 2.769, "Kr–C": 2.264, "Molière": 2.259}, "formulas'_errors_in_%_of_r²SCAN's_distance": {"ZBL": 48.6, "Kr–C": 21.6, "Molière": 21.3}, "of_the_methods_but_Hartree–Fock": {"spread_in_%_of_r²SCAN's_distance": 9.5, "against_ZBL": "all stop the atoms closer together"}}, {"energy_eV": 3, "distance_Å": {"r²SCAN": 1.777, "LDA": 1.71, "PBE0": 1.806, "ωB97M-V": 1.82, "Hartree–Fock": 2.016, "MP2": 1.698, "CCSD(T)": 1.784, "ZBL": 2.346, "Kr–C": 1.988, "Molière": 2.001}, "formulas'_errors_in_%_of_r²SCAN's_distance": {"ZBL": 32.0, "Kr–C": 11.9, "Molière": 12.6}, "of_the_methods_but_Hartree–Fock": {"spread_in_%_of_r²SCAN's_distance": 6.8, "against_ZBL": "all stop the atoms closer together"}}, {"energy_eV": 10, "distance_Å": {"r²SCAN": 1.613, "LDA": 1.576, "PBE0": 1.626, "ωB97M-V": 1.632, "Hartree–Fock": 1.715, "MP2": 1.575, "CCSD(T)": 1.617, "ZBL": 1.916, "Kr–C": 1.691, "Molière": 1.722}, "formulas'_errors_in_%_of_r²SCAN's_distance": {"ZBL": 18.8, "Kr–C": 4.8, "Molière": 6.8}, "of_the_methods_but_Hartree–Fock": {"spread_in_%_of_r²SCAN's_distance": 3.6, "against_ZBL": "all stop the atoms closer together"}}, {"energy_eV": 30, "distance_Å": {"r²SCAN": 1.402, "LDA": 1.386, "PBE0": 1.406, "ωB97M-V": 1.409, "Hartree–Fock": 1.442, "MP2": 1.393, "CCSD(T)": 1.408, "ZBL": 1.564, "Kr–C": 1.427, "Molière": 1.473}, "formulas'_errors_in_%_of_r²SCAN's_distance": {"ZBL": 11.5, "Kr–C": 1.8, "Molière": 5.1}, "of_the_methods_but_Hartree–Fock": {"spread_in_%_of_r²SCAN's_distance": 1.7, "against_ZBL": "all stop the atoms closer together"}}, {"energy_eV": 100, "distance_Å": {"r²SCAN": 1.141, "LDA": 1.135, "PBE0": 1.143, "ωB97M-V": 1.144, "Hartree–Fock": 1.156, "MP2": 1.141, "CCSD(T)": 1.144, "ZBL": 1.226, "Kr–C": 1.148, "Molière": 1.207}, "formulas'_errors_in_%_of_r²SCAN's_distance": {"ZBL": 7.4, "Kr–C": 0.6, "Molière": 5.7}, "of_the_methods_but_Hartree–Fock": {"spread_in_%_of_r²SCAN's_distance": 0.8, "against_ZBL": "all stop the atoms closer together"}}, {"energy_eV": 300, "distance_Å": {"r²SCAN": 0.903, "LDA": 0.9, "PBE0": 0.902, "ωB97M-V": 0.903, "Hartree–Fock": 0.906, "MP2": 0.903, "CCSD(T)": 0.903, "ZBL": 0.958, "Kr–C": 0.908, "Molière": 0.973}, "formulas'_errors_in_%_of_r²SCAN's_distance": {"ZBL": 6.1, "Kr–C": 0.7, "Molière": 7.8}, "of_the_methods_but_Hartree–Fock": {"spread_in_%_of_r²SCAN's_distance": 0.4, "against_ZBL": "all stop the atoms closer together"}}, {"energy_eV": 1000, "distance_Å": {"r²SCAN": 0.667, "LDA": 0.666, "PBE0": 0.667, "ωB97M-V": 0.668, "Hartree–Fock": 0.668, "ZBL": 0.703, "Kr–C": 0.672, "Molière": 0.731}, "formulas'_errors_in_%_of_r²SCAN's_distance": {"ZBL": 5.4, "Kr–C": 0.6, "Molière": 9.5}, "of_the_methods_but_Hartree–Fock": {"spread_in_%_of_r²SCAN's_distance": 0.2, "against_ZBL": "all stop the atoms closer together"}}, {"energy_eV": 3000, "distance_Å": {"r²SCAN": 0.4907, "LDA": 0.4901, "PBE0": 0.4906, "ωB97M-V": 0.4908, "Hartree–Fock": 0.491, "ZBL": 0.507, "Kr–C": 0.487, "Molière": 0.527}, "formulas'_errors_in_%_of_r²SCAN's_distance": {"ZBL": 3.4, "Kr–C": -0.8, "Molière": 7.5}, "of_the_methods_but_Hartree–Fock": {"spread_in_%_of_r²SCAN's_distance": 0.1, "against_ZBL": "all stop the atoms closer together"}}]}, "momentum_transfer_cross_section": {"about": "The classical scattering integral of 1 − cos θ over the impact area, at that energy in the centre-of-mass frame, by our own quadrature. A calculated curve counts only where it's positive, so the pair's attraction is left out. The nuclear stopping is the energy that the moving atom loses to one at rest, integrated over the impact area, and so is that area times half its loss in a head-on collision. It's for the elements' mean masses, and leaves out electronic stopping.", "values": [{"energy_eV": 100, "area_Å²": {"r²SCAN": 4.69, "LDA": 4.64, "PBE0": 4.69, "ωB97M-V": 4.71, "MP2": 4.71, "CCSD(T)": 4.71, "ZBL": 5.45, "Kr–C": 4.72, "Molière": 5.15}, "formulas'_errors_in_%_of_r²SCAN's_area": {"ZBL": 16.3, "Kr–C": 0.7, "Molière": 9.9}, "nuclear_stopping": {"Ni on Pb": {"energy_in_the_laboratory_eV": 128, "eV_Å²": {"r²SCAN": 207.0, "ZBL": 241.0}}, "Pb on Ni": {"energy_in_the_laboratory_eV": 453, "eV_Å²": {"r²SCAN": 731.0, "ZBL": 850.0}}}}, {"energy_eV": 300, "area_Å²": {"r²SCAN": 3.03, "LDA": 3.01, "PBE0": 3.03, "ωB97M-V": 3.04, "MP2": 3.04, "CCSD(T)": 3.04, "ZBL": 3.4, "Kr–C": 3.04, "Molière": 3.44}, "formulas'_errors_in_%_of_r²SCAN's_area": {"ZBL": 12.1, "Kr–C": 0.3, "Molière": 13.5}, "nuclear_stopping": {"Ni on Pb": {"energy_in_the_laboratory_eV": 385, "eV_Å²": {"r²SCAN": 401.0, "ZBL": 450.0}}, "Pb on Ni": {"energy_in_the_laboratory_eV": 1359, "eV_Å²": {"r²SCAN": 1420.0, "ZBL": 1590.0}}}}, {"energy_eV": 1000, "area_Å²": {"r²SCAN": 1.7, "LDA": 1.69, "PBE0": 1.7, "ωB97M-V": 1.7, "ZBL": 1.89, "Kr–C": 1.72, "Molière": 2.02}, "formulas'_errors_in_%_of_r²SCAN's_area": {"ZBL": 11.5, "Kr–C": 1.5, "Molière": 19.1}, "nuclear_stopping": {"Ni on Pb": {"energy_in_the_laboratory_eV": 1283, "eV_Å²": {"r²SCAN": 750.0, "ZBL": 836.0}}, "Pb on Ni": {"energy_in_the_laboratory_eV": 4530, "eV_Å²": {"r²SCAN": 2650.0, "ZBL": 2950.0}}}}, {"energy_eV": 3000, "area_Å²": {"r²SCAN": 0.944, "LDA": 0.942, "PBE0": 0.943, "ωB97M-V": 0.944, "ZBL": 1.02, "Kr–C": 0.941, "Molière": 1.11}, "formulas'_errors_in_%_of_r²SCAN's_area": {"ZBL": 8.4, "Kr–C": -0.4, "Molière": 18.1}, "nuclear_stopping": {"Ni on Pb": {"energy_in_the_laboratory_eV": 3850, "eV_Å²": {"r²SCAN": 1250.0, "ZBL": 1360.0}}, "Pb on Ni": {"energy_in_the_laboratory_eV": 13591, "eV_Å²": {"r²SCAN": 4410.0, "ZBL": 4790.0}}}}]}, "electronic_states": {"about": "In r²SCAN. The screening is the energy as a share of the bare nuclei's repulsion. The spin is the excess of electrons with one spin over those with the other, or 2S. Where S² is well over S(S + 1), the determinant mixes several spin states, and its spin needn't be the true ground state's. Other methods' spins are given where their lowest configuration's differs. A dipole is positive if the second atom's end is. The next configuration's energy is over the lowest's, and is given only where one that was run lies within 1 eV. It has to differ in its numbers of σ, π, δ or φ electrons, or of doubly filled orbitals.", "values": [{"distance_Å": 0.35, "screening": 0.0856, "electrons": "39 σ, 46 π, 20 δ, 5 φ", "spin": 4, "S²": 6.01, "highest_filled_level_eV": -3.12, "dipole_D": -2.49, "next_configuration_eV": 0.86, "starts_tried": 22}, {"distance_Å": 0.4, "screening": 0.067, "electrons": "40 σ, 46 π, 20 δ, 4 φ", "spin": 2, "S²": 2.02, "highest_filled_level_eV": -4.18, "dipole_D": -1.8, "starts_tried": 20}, {"distance_Å": 0.45, "screening": 0.0533, "electrons": "40 σ, 46 π, 20 δ, 4 φ", "spin": 2, "S²": 2.01, "highest_filled_level_eV": -4.3, "dipole_D": -2.65, "starts_tried": 17}, {"distance_Å": 0.5, "screening": 0.0427, "electrons": "40 σ, 46 π, 20 δ, 4 φ", "spin": 2, "S²": 2.01, "highest_filled_level_eV": -4.06, "dipole_D": -3.16, "starts_tried": 10}, {"distance_Å": 0.6, "screening": 0.0271, "electrons": "40 σ, 46 π, 20 δ, 4 φ", "spin": 2, "S²": 2.01, "highest_filled_level_eV": -4.49, "dipole_D": -1.77, "starts_tried": 9}, {"distance_Å": 0.7, "screening": 0.0176, "electrons": "40 σ, 46 π, 20 δ, 4 φ", "spin": 2, "S²": 2.01, "highest_filled_level_eV": -5.39, "dipole_D": -0.4, "starts_tried": 10}, {"distance_Å": 0.8, "screening": 0.0119, "electrons": "40 σ, 46 π, 20 δ, 4 φ", "spin": 2, "S²": 2.01, "highest_filled_level_eV": -5.77, "dipole_D": 0.98, "starts_tried": 10}, {"distance_Å": 0.9, "screening": 0.00827, "electrons": "39 σ, 47 π, 20 δ, 4 φ", "spin": 2, "S²": 2.01, "highest_filled_level_eV": -5.22, "dipole_D": -0.86, "next_configuration_eV": 0.05, "starts_tried": 11}, {"distance_Å": 1.0, "screening": 0.0058, "electrons": "40 σ, 46 π, 20 δ, 4 φ", "spin": 2, "S²": 2.01, "highest_filled_level_eV": -5.18, "dipole_D": 1.7, "next_configuration_eV": 0.23, "starts_tried": 15}, {"distance_Å": 1.1, "screening": 0.00403, "electrons": "40 σ, 46 π, 20 δ, 4 φ", "spin": 2, "S²": 2.02, "highest_filled_level_eV": -5.45, "dipole_D": 0.18, "starts_tried": 16}, {"distance_Å": 1.2, "screening": 0.00277, "electrons": "40 σ, 46 π, 20 δ, 4 φ", "spin": 2, "S²": 2.06, "highest_filled_level_eV": -5.03, "dipole_D": -0.43, "spin_in_other_methods": {"MP2": 0}, "starts_tried": 37}, {"distance_Å": 1.3, "screening": 0.00189, "electrons": "40 σ, 46 π, 20 δ, 4 φ", "spin": 2, "S²": 2.08, "highest_filled_level_eV": -4.58, "dipole_D": -0.3, "next_configuration_eV": 0.62, "starts_tried": 40}, {"distance_Å": 1.4, "screening": 0.00128, "electrons": "41 σ, 45 π, 20 δ, 4 φ", "spin": 2, "S²": 2.01, "highest_filled_level_eV": -4.31, "dipole_D": 0.8, "spin_in_other_methods": {"MP2": 0}, "next_configuration_eV": 0.07, "starts_tried": 37}, {"distance_Å": 1.5, "screening": 0.000842, "electrons": "41 σ, 45 π, 20 δ, 4 φ", "spin": 2, "S²": 2.01, "highest_filled_level_eV": -4.05, "dipole_D": 0.48, "spin_in_other_methods": {"LDA": 0, "Hartree–Fock": 4, "MP2": 0, "CCSD(T)": 0}, "next_configuration_eV": 0.2, "starts_tried": 50}, {"distance_Å": 1.6, "screening": 0.000523, "electrons": "42 σ, 44 π, 20 δ, 4 φ", "spin": 0, "S²": 0.0, "highest_filled_level_eV": -4.28, "dipole_D": 0.3, "spin_in_other_methods": {"Hartree–Fock": 4}, "next_configuration_eV": 0.25, "starts_tried": 41}, {"distance_Å": 1.8, "screening": 0.000131, "electrons": "42 σ, 44 π, 20 δ, 4 φ", "spin": 0, "S²": 0.0, "highest_filled_level_eV": -4.58, "dipole_D": 0.07, "spin_in_other_methods": {"Hartree–Fock": 4}, "next_configuration_eV": 0.75, "starts_tried": 35}, {"distance_Å": 2.0, "screening": -5.43e-05, "electrons": "42 σ, 44 π, 20 δ, 4 φ", "spin": 0, "S²": 0.14, "highest_filled_level_eV": -4.31, "dipole_D": 0.06, "next_configuration_eV": 0.6, "starts_tried": 34}, {"distance_Å": 2.2, "screening": -0.000136, "electrons": "42 σ, 44 π, 20 δ, 4 φ", "spin": 0, "S²": 0.55, "highest_filled_level_eV": -4.29, "dipole_D": 0.08, "spin_in_other_methods": {"PBE0": 2, "ωB97M-V": 2, "MP2": 2}, "next_configuration_eV": 0.33, "starts_tried": 40}]}, "convergence_with_the_basis": [{"distance_Å": 0.5, "r²SCAN_eV": {"double_zeta": 2874.3, "triple_zeta": 2824.2, "quadruple_zeta": 2819.8}, "triple_over_quadruple_in_%": 0.2}, {"distance_Å": 0.9, "r²SCAN_eV": {"double_zeta": 309.6, "triple_zeta": 303.6, "quadruple_zeta": 302.6}, "triple_over_quadruple_in_%": 0.3}, {"distance_Å": 1.4, "r²SCAN_eV": {"double_zeta": 30.8, "triple_zeta": 30.27, "quadruple_zeta": 30.2}, "triple_over_quadruple_in_%": 0.2}, {"distance_Å": 1.8, "r²SCAN_eV": {"double_zeta": 2.511, "triple_zeta": 2.4, "quadruple_zeta": 2.384}, "triple_over_quadruple_in_%": 0.6}], "against_VASP": {"about": "How close VASP's PAW files can come. These are other runs than those above: r²SCAN without spin and with Fermi smearing of 0.3 eV, for the pair and its atoms, so that both codes treat spin and occupations alike. The values are free energies. VASP had its PBE-made files, a cubic box of 11 Å and the stated cutoff. Its error is against PySCF with all electrons, and includes those of its frozen cores, its overlapping spheres, its cutoff and its box, and that of PySCF's basis. The box's reached 3.5% in tests with Cs, at 3 eV. VASP's error is given as a percentage only where the all-electron repulsion is over 3 eV. A null is a run that didn't converge or finish, as VASP's may not where its spheres overlap far.", "values": [{"distance_Å": 1.0, "all_electrons_eV": 191.3, "VASP_eV": {"Ni and Pb at 400 eV": 13.9, "Ni_pv and Pb_d at 400 eV": 94.22, "Ni_sv_GW and Pb_sv_GW at 900 eV": 218.8}, "error_in_%": {"Ni and Pb at 400 eV": -92.7, "Ni_pv and Pb_d at 400 eV": -50.7, "Ni_sv_GW and Pb_sv_GW at 900 eV": 14.4}}, {"distance_Å": 1.1, "all_electrons_eV": 121.1, "VASP_eV": {"Ni and Pb at 400 eV": 3.669, "Ni_pv and Pb_d at 400 eV": 58.09, "Ni_sv_GW and Pb_sv_GW at 900 eV": 130.4}, "error_in_%": {"Ni and Pb at 400 eV": -97.0, "Ni_pv and Pb_d at 400 eV": -52.0, "Ni_sv_GW and Pb_sv_GW at 900 eV": 7.6}}, {"distance_Å": 1.2, "all_electrons_eV": 76.26, "VASP_eV": {"Ni and Pb at 400 eV": -0.038, "Ni_pv and Pb_d at 400 eV": 40.01, "Ni_sv_GW and Pb_sv_GW at 900 eV": 78.71}, "error_in_%": {"Ni and Pb at 400 eV": -100.0, "Ni_pv and Pb_d at 400 eV": -47.5, "Ni_sv_GW and Pb_sv_GW at 900 eV": 3.2}}, {"distance_Å": 1.3, "all_electrons_eV": 47.85, "VASP_eV": {"Ni and Pb at 400 eV": -0.372, "Ni_pv and Pb_d at 400 eV": 29.66, "Ni_sv_GW and Pb_sv_GW at 900 eV": 48.41}, "error_in_%": {"Ni and Pb at 400 eV": -100.8, "Ni_pv and Pb_d at 400 eV": -38.0, "Ni_sv_GW and Pb_sv_GW at 900 eV": 1.2}}, {"distance_Å": 1.4, "all_electrons_eV": 29.74, "VASP_eV": {"Ni and Pb at 400 eV": 0.499, "Ni_pv and Pb_d at 400 eV": 22.06, "Ni_sv_GW and Pb_sv_GW at 900 eV": 29.92}, "error_in_%": {"Ni and Pb at 400 eV": -98.3, "Ni_pv and Pb_d at 400 eV": -25.8, "Ni_sv_GW and Pb_sv_GW at 900 eV": 0.6}}, {"distance_Å": 1.5, "all_electrons_eV": 17.98, "VASP_eV": {"Ni and Pb at 400 eV": 1.231, "Ni_pv and Pb_d at 400 eV": 15.49, "Ni_sv_GW and Pb_sv_GW at 900 eV": 18.13}, "error_in_%": {"Ni and Pb at 400 eV": -93.2, "Ni_pv and Pb_d at 400 eV": -13.9, "Ni_sv_GW and Pb_sv_GW at 900 eV": 0.8}}, {"distance_Å": 1.6, "all_electrons_eV": 10.26, "VASP_eV": {"Ni and Pb at 400 eV": 1.275, "Ni_pv and Pb_d at 400 eV": 9.85, "Ni_sv_GW and Pb_sv_GW at 900 eV": 10.4}, "error_in_%": {"Ni and Pb at 400 eV": -87.6, "Ni_pv and Pb_d at 400 eV": -4.0, "Ni_sv_GW and Pb_sv_GW at 900 eV": 1.4}}, {"distance_Å": 1.8, "all_electrons_eV": 1.98, "VASP_eV": {"Ni and Pb at 400 eV": -0.131, "Ni_pv and Pb_d at 400 eV": 2.163, "Ni_sv_GW and Pb_sv_GW at 900 eV": 2.054}}, {"distance_Å": 2.0, "all_electrons_eV": -1.352, "VASP_eV": {"Ni and Pb at 400 eV": -1.741, "Ni_pv and Pb_d at 400 eV": -1.287, "Ni_sv_GW and Pb_sv_GW at 900 eV": -1.321}}, {"distance_Å": 2.2, "all_electrons_eV": -2.506, "VASP_eV": {"Ni and Pb at 400 eV": -2.584, "Ni_pv and Pb_d at 400 eV": -2.482, "Ni_sv_GW and Pb_sv_GW at 900 eV": -2.49}}, {"distance_Å": 2.4, "all_electrons_eV": -2.721, "VASP_eV": {"Ni and Pb at 400 eV": -2.732, "Ni_pv and Pb_d at 400 eV": -2.709, "Ni_sv_GW and Pb_sv_GW at 900 eV": -2.711}}]}, "notes_on_the_results": {"doubts": ["The free Ni atom was run several times, for different pairs, and ended in determinants within 0.001 eV of each other, which differ in how its open shell is filled. Their highest filled levels run from -5.02 to -4.99 eV, so that level is unsure by 0.6%.", "At 1.2, 1.3, 1.4, 2.2 Å a coupled-cluster amplitude is over 0.25, so one determinant describes the pair poorly, and MP2 and CCSD(T) are less sure there.", "At 1.5, 1.6, 1.8, 2 Å MP2 is over 1.5 eV and over 10% from CCSD(T), so its second order isn't enough there."]}, "run_times": ["a free atom's levels in PySCF, in r²SCAN and then Hartree–Fock, to choose its frozen core, 2 runs (1 atoms): 9 to 14 s each on 16 vCPUs (AMD EPYC).", "all-electron runs of a free atom in PySCF: a search of its configurations in r²SCAN, and then LDA, PBE0, ωB97M-V, Hartree–Fock, MP2 and CCSD(T), 2 runs (1 atoms): 80 to 84 s each on 16 vCPUs (AMD EPYC).", "all-electron runs of the pair at each distance in PySCF: a search of its configurations in r²SCAN, and then LDA, PBE0, ωB97M-V, Hartree–Fock, MP2 and CCSD(T) (2 atoms): 7,913 s on 32 vCPUs (Intel Xeon).", "a search of the pair's configurations, in all-electron Hartree–Fock in PySCF (2 atoms): 4,542 s on 32 vCPUs (AMD EPYC).", "all-electron runs of a free atom in PySCF, from each high-spin filling of its s and d orbitals: r²SCAN, LDA, PBE0, ωB97M-V, Hartree–Fock, MP2 and CCSD(T) (1 atoms): 100 s on 16 vCPUs (AMD EPYC).", "all-electron r²SCAN single points without spin in PySCF, of the pair and its atoms (2 atoms): 369 s on 16 vCPUs (AMD EPYC)."]}